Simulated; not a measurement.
{"series": "The ions of La(NH2)X2, in the gas", "what_changes": "the ligand X", "about": "These values are gathered from the members' own records, and the series may have further members that aren't given here. A pair of members is compared in the methods that have both. The methods disagree on it if two put it in opposite orders, each by more than any stated margin, and it's otherwise too close to tell if one is within that margin. Signs are counted likewise. A percentage is null where the mean size is within the margin. Agreement between methods doesn't show that they're right.", "quantities": [{"quantity": "the vertical ionisation energy, in eV", "methods_and_checks": ["Single points in PySCF, in a triple-zeta basis with diffuse functions (quadruple zeta for CCSD(T)), on ωB97X-D3(BJ) structures, with a shared spin–orbit shift and, unless the value is vertical, zero-point energy. A member may never have been made. The check that follows covers only the members that are marked as within it. On 24 measured vertical ionisation energies of transition metals' compounds (d⁰ and d¹⁰ halides and oxides, metallocenes and two carbonyls), ωB97M-V is off by a mean of 0.22 eV (2.3%), which passes the limit of 5% that was set beforehand, as do its trends."], "members": [{"member": "LaH2(NH2) (X = H)", "ωB97M-V": 8.64, "PBE0-D3(BJ)": 8.31, "r²SCAN-D4": 8.13, "B2GP-PLYP-D3(BJ)": 8.43, "CCSD(T)": 8.53}, {"member": "LaEt2(NH2) (X = Et)", "note": "LaEt2(NH2) has 2 further La–C contacts at a bonding distance (2.91 Å) and 2 further La–H contacts at a bonding distance (2.51 Å).", "ωB97M-V": 7.57, "PBE0-D3(BJ)": 7.24, "r²SCAN-D4": 7.05, "B2GP-PLYP-D3(BJ)": 7.46, "CCSD(T)": 7.54}, {"member": "LaBr2(NH2) (X = Br)", "ωB97M-V": 9.65, "PBE0-D3(BJ)": 9.32, "r²SCAN-D4": 9.07, "B2GP-PLYP-D3(BJ)": 9.59, "CCSD(T)": 9.66}, {"member": "La(NH2)(NMe2)2 (X = NMe2, dimethylamido)", "ωB97M-V": 7.31, "PBE0-D3(BJ)": 6.8, "r²SCAN-D4": 6.51, "B2GP-PLYP-D3(BJ)": 7.28, "CCSD(T)": 7.3}, {"member": "La(NH2)(NEtMe)2 (X = NEtMe, ethylmethylamido)", "ωB97M-V": 7.17, "PBE0-D3(BJ)": 6.7, "r²SCAN-D4": 6.42, "B2GP-PLYP-D3(BJ)": 7.15}, {"member": "La(NH2)(OEt)2 (X = OEt, ethoxo)", "ωB97M-V": 8.39, "PBE0-D3(BJ)": 8.07, "r²SCAN-D4": 7.73, "B2GP-PLYP-D3(BJ)": 8.32, "CCSD(T)": 8.39}, {"member": "La(NH2)(OiPr)2 (X = OiPr, isopropoxo)", "ωB97M-V": 8.36, "PBE0-D3(BJ)": 8.0, "r²SCAN-D4": 7.64, "B2GP-PLYP-D3(BJ)": 8.28}], "agreement": {"margin": 0.05, "all methods": {"on_each_member's_sign": {"agree": 7, "disagree": 0}, "on_each_pair's_order": {"agree": 20, "disagree": 0, "too_close_to_tell": 1}}, "PBE0-D3(BJ) against ωB97M-V": {"on_each_member's_sign": {"agree": 7, "disagree": 0}, "on_each_pair's_order": {"agree": 20, "disagree": 0, "too_close_to_tell": 1}, "mean_difference": -0.379, "mean_absolute_difference_as_percent_of_the_mean_size": 4.6, "mean_absolute_difference_in_changes_between_members_as_percent_of_their_mean_size": 8.1}, "r²SCAN-D4 against ωB97M-V": {"on_each_member's_sign": {"agree": 7, "disagree": 0}, "on_each_pair's_order": {"agree": 20, "disagree": 0, "too_close_to_tell": 1}, "mean_difference": -0.649, "mean_absolute_difference_as_percent_of_the_mean_size": 8.0, "mean_absolute_difference_in_changes_between_members_as_percent_of_their_mean_size": 13.5}, "B2GP-PLYP-D3(BJ) against ωB97M-V": {"on_each_member's_sign": {"agree": 7, "disagree": 0}, "on_each_pair's_order": {"agree": 20, "disagree": 0, "too_close_to_tell": 1}, "mean_difference": -0.0829, "mean_absolute_difference_as_percent_of_the_mean_size": 1.0, "mean_absolute_difference_in_changes_between_members_as_percent_of_their_mean_size": 6.9}, "CCSD(T) against ωB97M-V": {"on_each_member's_sign": {"agree": 5, "disagree": 0}, "on_each_pair's_order": {"agree": 10, "disagree": 0}, "mean_difference": -0.028, "mean_absolute_difference_as_percent_of_the_mean_size": 0.4, "mean_absolute_difference_in_changes_between_members_as_percent_of_their_mean_size": 4.7}}}, {"quantity": "the adiabatic ionisation energy, in eV", "methods_and_checks": ["Single points in PySCF, in a triple-zeta basis with diffuse functions (quadruple zeta for CCSD(T)), on ωB97X-D3(BJ) structures, with a shared spin–orbit shift and, unless the value is vertical, zero-point energy. A member may never have been made. Each ion has the lowest form that any start reached. Other isomers weren't searched for, and may lie lower. The check that follows covers only the members that are marked as within it. On 23 measured adiabatic ionisation energies of transition metals' compounds (small oxides, carbonyls, Cp compounds and three monofluorides), ωB97M-V is off by a mean of 0.22 eV (2.9%), which passes the limit of 5% that was set beforehand, as do its trends."], "members": [{"member": "LaH2(NH2) (X = H)", "note": "LaH2(NH2)⁺ has 1 new N–H contact at a bonding distance (1.02 Å). So this value isn't comparable with an intact ion's.", "ωB97M-V": 6.5, "PBE0-D3(BJ)": 6.33, "r²SCAN-D4": 6.36, "B2GP-PLYP-D3(BJ)": 6.33, "CCSD(T)": 6.43}, {"member": "LaEt2(NH2) (X = Et)", "note": "LaEt2(NH2) has 2 further La–C contacts at a bonding distance (2.91 Å) and 2 further La–H contacts at a bonding distance (2.51 Å).", "ωB97M-V": 6.55, "PBE0-D3(BJ)": 6.43, "r²SCAN-D4": 6.3, "B2GP-PLYP-D3(BJ)": 6.47, "CCSD(T)": 6.56}, {"member": "LaBr2(NH2) (X = Br)", "ωB97M-V": 8.7, "PBE0-D3(BJ)": 8.5, "r²SCAN-D4": 8.38, "B2GP-PLYP-D3(BJ)": 8.65, "CCSD(T)": 8.73}, {"member": "La(NH2)(NMe2)2 (X = NMe2, dimethylamido)", "ωB97M-V": 6.65, "PBE0-D3(BJ)": 6.51, "r²SCAN-D4": 6.38, "B2GP-PLYP-D3(BJ)": 6.65, "CCSD(T)": 6.72}, {"member": "La(NH2)(NEtMe)2 (X = NEtMe, ethylmethylamido)", "ωB97M-V": 6.48, "PBE0-D3(BJ)": 6.36, "r²SCAN-D4": 6.27, "B2GP-PLYP-D3(BJ)": 6.48}, {"member": "La(NH2)(OEt)2 (X = OEt, ethoxo)", "ωB97M-V": 7.48, "PBE0-D3(BJ)": 7.35, "r²SCAN-D4": 7.24, "B2GP-PLYP-D3(BJ)": 7.4, "CCSD(T)": 7.44}, {"member": "La(NH2)(OiPr)2 (X = OiPr, isopropoxo)", "ωB97M-V": 7.43, "PBE0-D3(BJ)": 7.29, "r²SCAN-D4": 7.18, "B2GP-PLYP-D3(BJ)": 7.36}], "agreement": {"margin": 0.05, "all methods": {"on_each_member's_sign": {"agree": 7, "disagree": 0}, "on_each_pair's_order": {"agree": 16, "disagree": 2, "too_close_to_tell": 3}}, "PBE0-D3(BJ) against ωB97M-V": {"on_each_member's_sign": {"agree": 7, "disagree": 0}, "on_each_pair's_order": {"agree": 18, "disagree": 0, "too_close_to_tell": 3}, "mean_difference": -0.146, "mean_absolute_difference_as_percent_of_the_mean_size": 2.0, "mean_absolute_difference_in_changes_between_members_as_percent_of_their_mean_size": 3.7}, "r²SCAN-D4 against ωB97M-V": {"on_each_member's_sign": {"agree": 7, "disagree": 0}, "on_each_pair's_order": {"agree": 16, "disagree": 0, "too_close_to_tell": 5}, "mean_difference": -0.24, "mean_absolute_difference_as_percent_of_the_mean_size": 3.4, "mean_absolute_difference_in_changes_between_members_as_percent_of_their_mean_size": 7.1}, "B2GP-PLYP-D3(BJ) against ωB97M-V": {"on_each_member's_sign": {"agree": 7, "disagree": 0}, "on_each_pair's_order": {"agree": 17, "disagree": 0, "too_close_to_tell": 4}, "mean_difference": -0.0643, "mean_absolute_difference_as_percent_of_the_mean_size": 0.9, "mean_absolute_difference_in_changes_between_members_as_percent_of_their_mean_size": 7.4}, "CCSD(T) against ωB97M-V": {"on_each_member's_sign": {"agree": 5, "disagree": 0}, "on_each_pair's_order": {"agree": 9, "disagree": 0, "too_close_to_tell": 1}, "mean_difference": 0.0, "mean_absolute_difference_as_percent_of_the_mean_size": 0.6, "mean_absolute_difference_in_changes_between_members_as_percent_of_their_mean_size": 6.6}}}, {"quantity": "the adiabatic electron affinity, in eV", "methods_and_checks": ["Single points in PySCF, in a triple-zeta basis with diffuse functions (quadruple zeta for CCSD(T)), on ωB97X-D3(BJ) structures, with a shared spin–orbit shift and, unless the value is vertical, zero-point energy. A member may never have been made. Each ion has the lowest form that any start reached. Other isomers weren't searched for, and may lie lower. The check that follows covers only the members that are marked as within it. On 36 measured adiabatic electron affinities of transition metals' compounds (mostly oxides and carbonyls, with only two halides), ωB97M-V is off by a mean of 0.20 eV (9.8%), which passes the limit of 12% that was set beforehand, as do its trends."], "members": [{"member": "LaH2(NH2) (X = H)", "ωB97M-V": 0.48, "PBE0-D3(BJ)": 0.62, "r²SCAN-D4": 0.65, "B2GP-PLYP-D3(BJ)": 0.59, "CCSD(T)": 0.64}, {"member": "LaEt2(NH2) (X = Et)", "note": "LaEt2(NH2) has 2 further La–C contacts at a bonding distance (2.91 Å) and 2 further La–H contacts at a bonding distance (2.51 Å).", "ωB97M-V": 0.18, "PBE0-D3(BJ)": 0.31, "r²SCAN-D4": 0.33, "B2GP-PLYP-D3(BJ)": 0.3, "CCSD(T)": 0.38}, {"member": "LaBr2(NH2) (X = Br)", "ωB97M-V": 0.97, "PBE0-D3(BJ)": 1.08, "r²SCAN-D4": 1.1, "B2GP-PLYP-D3(BJ)": 1.08, "CCSD(T)": 1.14}, {"member": "La(NH2)(NMe2)2 (X = NMe2, dimethylamido)", "ωB97M-V": 0.19, "PBE0-D3(BJ)": 0.32, "r²SCAN-D4": 0.36, "B2GP-PLYP-D3(BJ)": 0.29, "CCSD(T)": 0.36}, {"member": "La(NH2)(NEtMe)2 (X = NEtMe, ethylmethylamido)", "ωB97M-V": 0.22, "PBE0-D3(BJ)": 0.36, "r²SCAN-D4": 0.4, "B2GP-PLYP-D3(BJ)": 0.31}, {"member": "La(NH2)(OEt)2 (X = OEt, ethoxo)", "ωB97M-V": 0.28, "PBE0-D3(BJ)": 0.44, "r²SCAN-D4": 0.45, "B2GP-PLYP-D3(BJ)": 0.39}, {"member": "La(NH2)(OiPr)2 (X = OiPr, isopropoxo)", "ωB97M-V": 0.31, "PBE0-D3(BJ)": 0.46, "r²SCAN-D4": 0.48, "B2GP-PLYP-D3(BJ)": 0.42}], "agreement": {"margin": 0.05, "all methods": {"on_each_member's_sign": {"agree": 7, "disagree": 0}, "on_each_pair's_order": {"agree": 16, "disagree": 0, "too_close_to_tell": 5}}, "PBE0-D3(BJ) against ωB97M-V": {"on_each_member's_sign": {"agree": 7, "disagree": 0}, "on_each_pair's_order": {"agree": 17, "disagree": 0, "too_close_to_tell": 4}, "mean_difference": 0.137, "mean_absolute_difference_as_percent_of_the_mean_size": 36.5, "mean_absolute_difference_in_changes_between_members_as_percent_of_their_mean_size": 6.6}, "r²SCAN-D4 against ωB97M-V": {"on_each_member's_sign": {"agree": 7, "disagree": 0}, "on_each_pair's_order": {"agree": 16, "disagree": 0, "too_close_to_tell": 5}, "mean_difference": 0.163, "mean_absolute_difference_as_percent_of_the_mean_size": 43.3, "mean_absolute_difference_in_changes_between_members_as_percent_of_their_mean_size": 6.2}, "B2GP-PLYP-D3(BJ) against ωB97M-V": {"on_each_member's_sign": {"agree": 7, "disagree": 0}, "on_each_pair's_order": {"agree": 17, "disagree": 0, "too_close_to_tell": 4}, "mean_difference": 0.107, "mean_absolute_difference_as_percent_of_the_mean_size": 28.5, "mean_absolute_difference_in_changes_between_members_as_percent_of_their_mean_size": 3.6}, "CCSD(T) against ωB97M-V": {"on_each_member's_sign": {"agree": 4, "disagree": 0}, "on_each_pair's_order": {"agree": 5, "disagree": 0, "too_close_to_tell": 1}, "mean_difference": 0.175, "mean_absolute_difference_as_percent_of_the_mean_size": 38.5, "mean_absolute_difference_in_changes_between_members_as_percent_of_their_mean_size": 4.5}}}, {"quantity": "the peak of the total cross section for ionisation by electrons, in Å²", "methods_and_checks": ["The binary-encounter-Bethe (BEB) model, on PySCF's Hartree–Fock orbitals with its threshold moved to DFT's ionisation energy, or on G₀W₀'s levels from ωB97X-D3(BJ). Both have core potentials beyond Ne. On 1 measured peak cross section of a transition metal's compound, BEB on Hartree–Fock's levels is off by 0.30 Å² (2.0%), but that is too few to judge."], "members": [{"member": "LaH2(NH2) (X = H)", "BEB on Hartree–Fock's levels": 9.78, "BEB on G₀W₀'s levels": 10.8}, {"member": "LaEt2(NH2) (X = Et)", "note": "LaEt2(NH2) has 2 further La–C contacts at a bonding distance (2.91 Å) and 2 further La–H contacts at a bonding distance (2.51 Å).", "BEB on Hartree–Fock's levels": 20.3, "BEB on G₀W₀'s levels": 23.0}, {"member": "LaBr2(NH2) (X = Br)", "BEB on Hartree–Fock's levels": 15.9, "BEB on G₀W₀'s levels": 17.7}, {"member": "La(NH2)(NMe2)2 (X = NMe2, dimethylamido)", "BEB on Hartree–Fock's levels": 24.3, "BEB on G₀W₀'s levels": 27.8}, {"member": "La(NH2)(NEtMe)2 (X = NEtMe, ethylmethylamido)", "BEB on Hartree–Fock's levels": 29.3, "BEB on G₀W₀'s levels": 33.7}, {"member": "La(NH2)(OEt)2 (X = OEt, ethoxo)", "BEB on Hartree–Fock's levels": 22.0, "BEB on G₀W₀'s levels": 25.3}, {"member": "La(NH2)(OiPr)2 (X = OiPr, isopropoxo)", "BEB on Hartree–Fock's levels": 27.0, "BEB on G₀W₀'s levels": 31.1}], "agreement": {"BEB on G₀W₀'s levels against BEB on Hartree–Fock's levels": {"on_each_member's_sign": {"agree": 7, "disagree": 0}, "on_each_pair's_order": {"agree": 21, "disagree": 0}, "mean_difference": 2.97, "mean_absolute_difference_as_percent_of_the_mean_size": 14.0, "mean_absolute_difference_in_changes_between_members_as_percent_of_their_mean_size": 18.3}}}, {"quantity": "the mean static electronic polarisability, in Å³", "methods_and_checks": ["ωB97M-V without its VV10 term, in PySCF, with all electrons in x2c-TZVPPall and diffuse functions. The polarisability is the electronic part alone, from the dipole in small static fields. The check that follows covers only the members that are marked as within it. On 16 measured polarisabilities (of hydrides, halides, three metallocenes and OsO4), ωB97M-V is off by a mean of 0.31 Å³ (3.6%), which passes the limit of 6% that was set beforehand, as do its trends."], "members": [{"member": "LaH2(NH2) (X = H)", "ωB97M-V": 10.2}, {"member": "LaEt2(NH2) (X = Et)", "note": "LaEt2(NH2) has 2 further La–C contacts at a bonding distance (2.91 Å) and 2 further La–H contacts at a bonding distance (2.51 Å).", "ωB97M-V": 17.1}, {"member": "LaBr2(NH2) (X = Br)", "ωB97M-V": 15.0}, {"member": "La(NH2)(NMe2)2 (X = NMe2, dimethylamido)", "ωB97M-V": 19.8}, {"member": "La(NH2)(NEtMe)2 (X = NEtMe, ethylmethylamido)", "ωB97M-V": 23.3}, {"member": "La(NH2)(OEt)2 (X = OEt, ethoxo)", "ωB97M-V": 17.4}, {"member": "La(NH2)(OiPr)2 (X = OiPr, isopropoxo)", "ωB97M-V": 21.1}]}]}